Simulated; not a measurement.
{"formula": "MgV2Rh3Sb3", "space_group": "Cc", "property": "electric field gradients and quadrupole couplings", "method": {"name": "r²SCAN", "program": "dft", "known_error": "In our tests on 74 crystals, 83 quadrupole couplings of various elements lay typically 10% from the measured ones, and within 25% four times in five, though small ones can be far off."}, "notes": ["The gradients are for atoms at rest. Vzz is the tensor's principal value of largest size. A coupling is the size of eQVzz/h, for the isotope's tabulated quadrupole moment Q (Stone, IAEA, INDC(NDS)-0833, 2021). A site's number counts its element's sites in the structure's order.", "Spin–orbit coupling is left out, which can move the gradients at and beside Sb. In our tests it moved some heavy elements' by next to nothing, and Bi's in Bi₂Se₃ by over half."], "caution": "Some of these results are doubtful; see the notes after them.", "values": {"sites": {"Mg": {"Vzz_1e21_V_per_m2": -0.27, "asymmetry": 0.56, "isotope": "25Mg", "quadrupole_coupling_size_MHz": 1.28, "highest_NQR_line_MHz": 0.364}, "V1": {"Vzz_1e21_V_per_m2": -0.79, "asymmetry": 0.67, "isotope": "51V", "quadrupole_coupling_size_MHz": 0.995, "highest_NQR_line_MHz": 0.203}, "V2": {"Vzz_1e21_V_per_m2": 0.67, "asymmetry": 0.99, "isotope": "51V", "quadrupole_coupling_size_MHz": 0.847, "highest_NQR_line_MHz": 0.163}, "Rh1": {"Vzz_1e21_V_per_m2": 5.79, "asymmetry": 0.93}, "Rh2": {"Vzz_1e21_V_per_m2": -3.68, "asymmetry": 0.23}, "Rh3": {"Vzz_1e21_V_per_m2": -3.47, "asymmetry": 0.16}, "Sb1": {"Vzz_1e21_V_per_m2": -2.36, "asymmetry": 0.3, "Vzz_axis": "at 86° to its shortest bond (to Rh)", "isotope": "121Sb", "quadrupole_coupling_size_MHz": 31.0, "highest_NQR_line_MHz": 9.14}, "Sb2": {"Vzz_1e21_V_per_m2": 3.12, "asymmetry": 0.43, "Vzz_axis": "at 64° to its shortest bond (to Rh)", "isotope": "121Sb", "quadrupole_coupling_size_MHz": 40.9, "highest_NQR_line_MHz": 11.9}, "Sb3": {"Vzz_1e21_V_per_m2": -3.24, "asymmetry": 0.73, "Vzz_axis": "at 81° to its shortest bond (to Rh)", "isotope": "121Sb", "quadrupole_coupling_size_MHz": 42.6, "highest_NQR_line_MHz": 11.8}}}, "structure": {"cell": {"a": 7.439, "b": 12.838, "c": 7.46, "beta": 109.75}, "sites": [["Mg", "4a", 0, 0.0848, 0], ["V", "4a", 0.0016, 0.2507, 0.5075], ["V", "4a", 0.0066, 0.4163, 0.0076], ["Rh", "4a", 0.3617, 0.4041, 0.1123], ["Rh", "4a", 0.3724, 0.2395, 0.64], ["Rh", "4a", 0.3972, 0.0838, 0.1394], ["Sb", "4a", 0.2462, 0.0777, 0.7602], ["Sb", "4a", 0.2499, 0.2453, 0.2625], ["Sb", "4a", 0.2622, 0.4187, 0.7458]], "relaxed_in": "r²SCAN", "starting_structure": "a calculated one from the Open Quantum Materials Database"}, "ground_state": {"method": "r²SCAN", "program": "dft", "energy_above_hull_meV_per_atom": 0, "magnetic_order": "none"}, "notes_on_the_results": {"notes": ["By Löwdin's projections, Sb1's p orbital along the axis of Vzz holds 1.28 electrons, and the two across it 1.26 each on average; Sb2's p orbital along the axis of Vzz holds 1.29 electrons, and the two across it 1.25 each on average; Sb3's p orbital along the axis of Vzz holds 1.27 electrons, and the two across it 1.25 each on average. These counts move charge from anions to cations, so they compare only between sites with like neighbours, and to about 0.03 electron. In our tests an imbalance of under 0.2 electron followed the gradient poorly.", "Where the asymmetry is near 1, Vzz's sign and axis say little.", "The remaining notes are on the crystal's structure and ground state.", "Without spin–orbit coupling, a narrow gap in r²SCAN of a compound of Sb, Te, Hg or Tl can be too wide as well as too narrow."]}, "run_times": {"this_property": ["r²SCAN single point with electric field gradients (18 atoms, 5×5×5 k-mesh): 29 s on 16 vCPUs (Intel Xeon).", "r²SCAN single point (18 atoms, 5×5×5 k-mesh): 45 s on 16 vCPUs (Intel Xeon).", "Together these used 20 vCPU-minutes."]}}